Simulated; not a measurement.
{"formula": "Ca2PdSn", "space_group": "Amm2", "property": "electric field gradients and quadrupole couplings", "method": {"name": "r²SCAN", "program": "our DFT code", "known_error": "In our tests on 74 crystals, 83 quadrupole couplings of various elements lay typically 10% from the measured ones, and within 25% four times in five, though small ones can be far off."}, "notes": ["The gradients are for atoms at rest. Vzz is the tensor's principal value of largest size. A coupling is the size of eQVzz/h, for the isotope's tabulated quadrupole moment Q (Stone, IAEA, INDC(NDS)-0833, 2021). A site's number counts its element's sites in the structure's order.", "Spin–orbit coupling is left out, which can move the gradients at and beside Sn. In our tests it moved some heavy elements' by next to nothing, and Bi's in Bi₂Se₃ by over half.", "The gradient at Pd is what is left of large parts that cancel. In our repeats of gradients over 0.3 × 10²¹ V/m² that passed our other checks, our DFT code's and VASP's sizes differed by over a quarter at 3 of 36 sites of Pd and 12 of 55 of Pt."], "caution": "Some of these results are doubtful; see the notes after them.", "structure": {"cell": {"a": 4.383, "b": 4.708, "c": 10.747}, "sites": [["Ca", "2a", 0, 0, 0], ["Ca", "2b", 0.5, 0, 0.2845], ["Pd", "2a", 0, 0, 0.7192], ["Sn", "2b", 0.5, 0, 0.5823]], "relaxed_in": "r²SCAN", "starting_structure": "a guess, made by putting other elements into a known structure and scaling its cell"}, "values": {"sites": {"Ca1": {"Vzz_1e21_V_per_m2": -0.76, "asymmetry": 0.92, "Vzz_axis": "along b", "isotope": "43Ca", "quadrupole_coupling_size_MHz": 0.746, "highest_NQR_line_MHz": 0.145}, "Ca2": {"Vzz_1e21_V_per_m2": 1.62, "asymmetry": 0.99, "isotope": "43Ca", "quadrupole_coupling_size_MHz": 1.6, "highest_NQR_line_MHz": 0.306}, "Pd": {"Vzz_1e21_V_per_m2": -7.09, "asymmetry": 0.49, "isotope": "105Pd", "quadrupole_coupling_size_MHz": 113, "highest_NQR_line_MHz": 32.5}, "Sn": {"Vzz_1e21_V_per_m2": -11.7, "asymmetry": 0.38}}}, "ground_state": {"method": "r²SCAN", "program": "our DFT code", "energy_above_hull_meV_per_atom": 128, "magnetic_order": "none"}, "notes_on_the_results": {"notes": ["At Pd and Sn, a coarser mesh of k-points may change the gradient by up to a quarter, or by 0.04 × 10²¹ V/m² where it is small.", "Where the asymmetry is near 1, Vzz's sign and axis say little."]}, "run_times": {"this_property": ["Our DFT code, r²SCAN single point with electric field gradients, 2 runs (4 atoms): 21 s (3,744 k-points) and 41 s (9,216 k-points) on 16 vCPUs (AMD EPYC)."]}}